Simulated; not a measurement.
{"formula": "SrAg4In4", "space_group": "I4/m", "property": "electric field gradients and quadrupole couplings", "method": {"name": "r²SCAN", "program": "dft", "known_error": "In our tests on 74 crystals, 83 quadrupole couplings of various elements lay typically 10% from the measured ones, and within 25% four times in five, though small ones can be far off."}, "notes": ["The gradients are for atoms at rest. Vzz is the tensor's principal value of largest size. A coupling is the size of eQVzz/h, for the isotope's tabulated quadrupole moment Q (Stone, IAEA, INDC(NDS)-0833, 2021).", "Spin–orbit coupling is left out, which can move the gradients at and beside In. In our tests it moved some heavy elements' by next to nothing, and Bi's in Bi₂Se₃ by over half."], "caution": "Some of these results are doubtful; see the notes after them.", "structure": {"cell": {"a": 9.331, "c": 4.952}, "sites": [["Sr", "2a", 0, 0, 0], ["Ag", "8h", 0.2973, 0.3956, 0], ["In", "8h", 0.1037, 0.6311, 0]], "relaxed_in": "r²SCAN", "starting_structure": "a calculated one from the Alexandria database"}, "values": {"sites": {"Sr": {"Vzz_1e21_V_per_m2": -4.13, "asymmetry": 0.0, "isotope": "87Sr", "quadrupole_coupling_size_MHz": 30.4, "highest_NQR_line_MHz": 5.07}, "Ag": {"Vzz_1e21_V_per_m2": -5.01, "asymmetry": 0.22}, "In": {"Vzz_1e21_V_per_m2": 5.74, "asymmetry": 0.83, "Vzz_axis": "along c", "isotope": "115In", "quadrupole_coupling_size_MHz": 107, "highest_NQR_line_MHz": 16.8}}}, "ground_state": {"method": "r²SCAN", "program": "dft", "energy_above_hull_meV_per_atom": 123, "magnetic_order": "none"}, "notes_on_the_results": {"notes": ["By Löwdin's projections, In's p orbital along the axis of Vzz holds 0.64 electrons, and the two across it 0.76 each on average. These counts move charge from anions to cations, so they compare only between sites with like neighbours, and to about 0.03 electron. In our tests an imbalance of under 0.2 electron followed the gradient poorly.", "At Sr and Ag, a coarser mesh of k-points may change the gradient by up to a quarter, or by 0.04 × 10²¹ V/m² where it is small.", "Where the asymmetry is near 1, Vzz's sign and axis say little."]}, "run_times": {"this_property": ["r²SCAN single point with electric field gradients, 2 runs (9 atoms): 17 s (1,029 k-points) and 39 s (2,187 k-points) on 16 vCPUs (Intel Xeon).", "r²SCAN single point (9 atoms, 500 k-points): 44 s on 4 vCPUs (Intel Xeon).", "Together these used 18 vCPU-minutes."]}}